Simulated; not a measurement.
{"formula": "K2PaTe3", "space_group": "C2/m", "property": "effective masses", "method": {"name": "r²SCAN+rVV10 without spin–orbit coupling or phonons, as the bare bands' conductivity masses, averaged over each edge's carriers at 300 K", "program": "The DFT code and BoltzTraP2 26.3.1"}, "notes": ["A carrier's mass is the harmonic mean over directions.", "The distance to the next band is the least at one k-point, among the states within 0.1 eV of the edge.", "Spin–orbit coupling splits a degenerate valence top, and can make the holes' density-of-states mass lighter.", "The moments are held in their order, which a real crystal may have lost at 300 K. Another order, even of nearly the same energy, can halve or double a heavy mass.", "Values are capped at 50 mₑ. A heavier mass is only rough, and the interpolation's noise can make it far too light.", "In reality an actinide's 5f bands are much changed by spin–orbit coupling and by correlation, which are left out, so the figures for any edge that is made of them are only a rough guide.", "The remaining notes are on the crystal's structure and ground state.", "Few compounds of Pa have been made, so a missing competing phase is likelier than usual.", "A partly filled 5f shell has several states in r²SCAN, and a calculation can end in one that is up to 0.1 eV per atom above the lowest, with another gap and another ranking of the magnetic orders.", "With moments on an open 5f shell, the gap in r²SCAN+rVV10 was typically one to two thirds of HSE06's in our tests, both without spin–orbit coupling, which may narrow them.", "With spin–orbit coupling a gap in r²SCAN+rVV10 is usually too narrow, so it needn't be nearer the real one than the gap without.", "r²SCAN+rVV10 can choose the wrong magnetic order, or give one to a crystal that really has none."], "caution": "Some of these results are doubtful; see the notes after them.", "values": {"electron_mass_mₑ": 21, "electron_masses_by_direction_mₑ": {"at 3° from a": 16, "along b": 18, "at 3° from the normal to the ab plane": 37}, "electron_density_of_states_mass_mₑ": 12, "effective_density_of_conduction_states_at_300_K_per_cm3": 1.1e+21, "distance_to_the_next_conduction_band_of_its_spin_eV": 0.0, "hole_mass_mₑ": "over 50", "hole_masses_by_direction_mₑ": {"along b": "over 50", "along a": "over 50", "normal to the ab plane": "over 50"}, "hole_density_of_states_mass_mₑ": 29, "effective_density_of_valence_states_at_300_K_per_cm3": 3.9e+21, "distance_to_the_next_valence_band_of_its_spin_eV": 0.0}, "structure": {"cell": {"a": 8.078, "b": 13.987, "c": 8.471, "beta": 108.64}, "sites": [["K", "2a", 0, 0, 0], ["K", "2d", 0, 0.5, 0.5], ["K", "4g", 0, 0.3452, 0], ["Pa", "4h", 0, 0.1682, 0.5], ["Te", "4i", 0.2088, 0, 0.7144], ["Te", "8j", 0.2435, 0.1823, 0.2806]], "relaxed_in": "r²SCAN+rVV10", "starting_structure": "a calculated one from the Alexandria database"}, "ground_state": {"method": "r²SCAN+rVV10", "program": "dft", "energy_above_hull_meV_per_atom": 0, "magnetic_order": "antiferromagnetic"}, "notes_on_the_results": {"notes": ["Holes: 2100 mₑ along b, 2600 along a and 10000 normal to the ab plane, with a harmonic mean of 3100. Their density-of-states mass, with all bands and valleys, is 28.8 mₑ. Two bands of one spin meet at the edge, to within 5 meV.", "The gap of these bands, 0.93 eV, is well under HSE06's, 2.58, so their edges may be other states than the real ones, or have other shapes.", "The magnetic cell is twice as large as the crystal's primitive cell. That folds the bands, so the next band can be the same one, brought from another wavevector.", "A check of the slopes at some points suggests that the interpolation makes the electrons about 9% too heavy.", "The remaining notes are on the crystal's structure and ground state.", "The ground state's moments on protactinium are the spins alone, without the orbital moments that spin–orbit coupling brings. The real moments on protactinium, and their order, may be quite different, or they may vanish.", "The ground state's band edges weren't searched for again with spin–orbit coupling, so its gap with that may be too wide."], "on_the_method": {"known_error": "We have no test on magnets or on bands as narrow as its electrons' and holes', whose masses depend strongly on the functional, and whose real carriers often hop as small polarons."}}, "run_times": {"this_property": ["r²SCAN+rVV10 single point with band energies, 5 runs (24 atoms, 50 k-points, spin-polarised): from 55 s (bands at 1 k-point) to 7.6 min (bands at 320 k-points) on 16 vCPUs, summing to 20 min.", "BoltzTraP2, band interpolation and Boltzmann transport (24 atoms, 20 bands, 112 irreducible k-points): 4 s on 4 vCPUs (Intel Xeon).", "Together these used 5.3 vCPU-hours."]}}